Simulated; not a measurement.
{"material": "HfBe5", "space_group": "P6/mmm (191)", "method": "Plane-wave PAW DFT in our DFT code, on a perfect, fully ordered crystal, which may really be disordered, or stable only at another pressure or temperature. The main method, r²SCAN, relaxed it at 0 K within its space group, and searched its primitive cell for a lower electronic or magnetic state. Its Fermi surface is in r²SCAN, PBEsol, LAK (the meta-GGA of Lebeda, Aschebrock and Kümmel), HSE06 and r²SCAN with spin–orbit coupling, all from that structure and any moments, with no further search. Spin–orbit coupling is left out unless it's named. The interpolated bands were cut into sheets at a row of energies, for a thermal mean at 295 K, and Chambers's formula was summed over the electrons' semiclassical orbits on them, without magnetic breakdown. Except in any section on phonons, the scattering isn't calculated. Every state is assumed to have either the same mean free path λ or the same relaxation time, whose size then cancels from the weak-field Hall coefficient.", "definitions": "The Hall tensor R is that of E = (R B) × J, and is negative for electrons. Its mean is a third of its trace. The Hall density is 1/|eR|, from that mean, and counts the carriers only for a single round pocket. ρλ is the resistivity times an equal path, and its mean is that of the mean conductivity. The Hall mobility is the size of the mean R over the mean resistivity, so in an anisotropic metal it mixes directions. It's left out where the anisotropy is extreme, or puts it above the mobility for every choice of axes. The ballistic conductance is per area of the named plane. x lies along a, y in the plane of a and b, and z at right angles to both.", "tests": "Our tests, as shares of a Hall tensor's largest component (or of 0.5e-10 m³/C, if that is more), for assumed scattering: in the main method, finer meshes and sheets moved about 4,000 metals' tensors at 0 K by a median 0.3%, about one in 100 by over 10%, and the worst by 56%. Our own sum over the triangles stands in for the orbits where the usual sheets failed, where ρλ differs over tenfold between directions, or where the tensors at 0 and 295 K lie very far apart. In PBEsol, VASP with BoltzTraP2 repeated 131 cells of up to 8 atoms within a median 2.5% for equal paths and 5% for equal times, though a tenth were over about 20% off, and the worst 73%. The finer settings moved the mean transverse magnetoresistance at 100 T nm by a median 0.3% of itself and up to 20%, where it's over 0.001%. HSE06's k-mesh is twice as coarse as the others', and neither it nor the phonons' meshes were tested.", "lab_check": "Our Hall coefficients missed their lab check, which was fixed beforehand for equal paths. In 15 nonmagnetic compounds at room temperature, two of them silicides and none an aluminide, the main method's differed from the measured ones by a median 59%, with one sign wrong, and 5 of 14 elements' signs were wrong too. For equal times the compounds' differed by 57%, with no sign wrong. With the phonons' own scattering they differed by 39%, with no sign wrong, in the 14 that gave a value. Most of the measurements are of films or were read off figures, and three doubtful ones were left out. Other studies of three of our worst misses, which we looked for only afterwards, differ from those used by up to tenfold and lie nearer to ours, so these figures may overstate our errors up to twofold.", "series": ["The Be–Hf system: Hall coefficients", "Crystals in P6/mmm with 2+3 Be and 1 X in the primitive cell: Hall coefficients"], "with_the_phonons'_scattering": "Its phonons weren't calculated, so its stability is unchecked too.", "Hall_coefficient_at_295_K_for_assumed_scattering_1e-10_m3_C": {"r²SCAN": {"equal_mean_free_paths": {"field along a": 4.97, "field along c": 6.35, "mean": 5.43}, "equal_relaxation_times": {"field along a": 6.55, "field along c": 9.48, "mean": 7.53}}, "PBEsol": {"equal_mean_free_paths": {"field along a": 5.66, "field along c": 6.83, "mean": 6.05}, "equal_relaxation_times": {"field along a": 6.96, "field along c": 10.1, "mean": 8.02}}, "LAK": {"equal_mean_free_paths": {"field along a": 4.26, "field along c": 5.18, "mean": 4.57}, "equal_relaxation_times": {"field along a": 6.26, "field along c": 8.65, "mean": 7.06}}, "HSE06": {"equal_mean_free_paths": {"field along a": 4.54, "field along c": 6.29, "mean": 5.13}, "equal_relaxation_times": {"field along a": 6.7, "field along c": 9.44, "mean": 7.61}}, "r²SCAN with spin–orbit coupling": {"equal_mean_free_paths": {"field along a": 5.03, "field along c": 6.47, "mean": 5.51}, "equal_relaxation_times": {"field along a": 6.51, "field along c": 9.84, "mean": 7.62}}}, "its_mean_for_equal_paths": {"sign": "All 5 methods with a value have it positive, though they share that assumption.", "range_across_methods_1e-10_m3_C": 1.48, "as_percent_of_their_mean_size": 28.0}, "from_that_mean": {"r²SCAN": {"sign": "as of holes", "Hall_density_1e22_per_cm3": 1.15, "Hall_density_per_atom": 0.116, "Hall_mobility_for_each_nm_of_path_cm2_V_s": 2.98}, "PBEsol": {"sign": "as of holes", "Hall_density_1e22_per_cm3": 1.03, "Hall_density_per_atom": 0.105, "Hall_mobility_for_each_nm_of_path_cm2_V_s": 3.27}, "LAK": {"sign": "as of holes", "Hall_density_1e22_per_cm3": 1.37, "Hall_density_per_atom": 0.138, "Hall_mobility_for_each_nm_of_path_cm2_V_s": 2.54}, "HSE06": {"sign": "as of holes", "Hall_density_1e22_per_cm3": 1.22, "Hall_density_per_atom": 0.123, "Hall_mobility_for_each_nm_of_path_cm2_V_s": 2.8}, "r²SCAN with spin–orbit coupling": {"sign": "as of holes", "Hall_density_1e22_per_cm3": 1.13, "Hall_density_per_atom": 0.115, "Hall_mobility_for_each_nm_of_path_cm2_V_s": 2.98}}, "by_band_in_r²SCAN_for_equal_paths": {"about": "The bands near the Fermi level, upwards in energy, but for those with next to no part. Two that a screw axis sticks together on a face of the zone count as one.", "bands": [{"percent_of_the_conductivity": 59.6, "part_of_the_mean_Hall_coefficient_1e-10_m3_C": 9.77}, {"percent_of_the_conductivity": 40.4, "part_of_the_mean_Hall_coefficient_1e-10_m3_C": -4.34}]}, "magnetoresistance": {"about": "The rise of the resistivity in a field, in % and to no finer than 0.001, for equal paths. It depends only on the field times the path. A mean is over fields and currents along x, y and z. These values have no lab check.", "transverse_mean": {"r²SCAN": {"100 T nm": 1.6, "1000 T nm": 68.0}, "PBEsol": {"100 T nm": 1.7, "1000 T nm": 70.0}, "LAK": {"100 T nm": 1.6, "1000 T nm": 65.0}, "HSE06": {"100 T nm": 1.6, "1000 T nm": 66.0}, "r²SCAN with spin–orbit coupling": {"100 T nm": 1.5, "1000 T nm": 68.0}}, "longitudinal_mean": {"r²SCAN": {"100 T nm": 0.45, "1000 T nm": 6.5}, "PBEsol": {"100 T nm": 0.44, "1000 T nm": 6.1}, "LAK": {"100 T nm": 0.48, "1000 T nm": 7.3}, "HSE06": {"100 T nm": 0.44, "1000 T nm": 6.5}, "r²SCAN with spin–orbit coupling": {"100 T nm": 0.33, "1000 T nm": 5.9}}, "in_r²SCAN_at_100_T_nm": {"field along x": {"current along x": 0.41, "current along y": 1.1, "current along z": 2.1}, "field along y": {"current along x": 1.1, "current along y": 0.41, "current along z": 2.1}, "field along z": {"current along x": 1.7, "current along y": 1.7, "current along z": 0.52}}}, "Fermi_surface": {"r²SCAN": {"rho_lambda_1e-16_ohm_m2": {"along a": 17.0, "along c": 21.3, "mean": 18.2}, "mean_speed_1e5_m_s": 5.49, "ballistic_conductance_1e15_S_m2": {"(0001)": 0.358, "(10-10)": 0.428, "(11-20)": 0.425, "(10-11)": 0.404}}, "PBEsol": {"rho_lambda_1e-16_ohm_m2": {"along a": 17.5, "along c": 21.0, "mean": 18.5}, "mean_speed_1e5_m_s": 5.1, "ballistic_conductance_1e15_S_m2": {"(0001)": 0.361, "(10-10)": 0.418, "(11-20)": 0.415, "(10-11)": 0.399}}, "LAK": {"rho_lambda_1e-16_ohm_m2": {"along a": 16.5, "along c": 21.9, "mean": 18.0}, "mean_speed_1e5_m_s": 5.71, "ballistic_conductance_1e15_S_m2": {"(0001)": 0.349, "(10-10)": 0.437, "(11-20)": 0.434, "(10-11)": 0.406}}, "HSE06": {"rho_lambda_1e-16_ohm_m2": {"along a": 16.8, "along c": 22.4, "mean": 18.3}, "mean_speed_1e5_m_s": 6.15, "ballistic_conductance_1e15_S_m2": {"(0001)": 0.345, "(10-10)": 0.43, "(11-20)": 0.427, "(10-11)": 0.398}}, "r²SCAN with spin–orbit coupling": {"rho_lambda_1e-16_ohm_m2": {"along a": 17.2, "along c": 21.9, "mean": 18.5}, "mean_speed_1e5_m_s": 5.39, "ballistic_conductance_1e15_S_m2": {"(0001)": 0.349, "(10-10)": 0.423, "(11-20)": 0.42, "(10-11)": 0.397}}}, "at_0_K": {"Hall_coefficient_1e-10_m3_C": {"r²SCAN": {"equal_mean_free_paths": {"field along a": 4.38, "field along c": 8.06, "mean": 5.61}, "equal_relaxation_times": {"field along a": 6.75, "field along c": 9.77, "mean": 7.75}}}, "largest_change_of_a_component_with_finer_meshes_and_sheets_in_r²SCAN": {"equal_mean_free_paths": {"1e-10_m3_C": 0.011, "percent_of_the_largest_component": 0.1}, "equal_relaxation_times": {"1e-10_m3_C": 0.006, "percent_of_the_largest_component": 0.1}}}, "copper_calculated_likewise": {"Hall_coefficient_at_295_K_1e-10_m3_C": {"with_the_phonons'_scattering": {"r²SCAN": -0.399, "PBEsol": -0.389, "RPBE": -0.477}, "equal_mean_free_paths": {"r²SCAN": -0.357, "PBEsol": -0.358, "LAK": -0.35, "HSE06": -0.375}, "equal_relaxation_times": {"r²SCAN": -0.452, "PBEsol": -0.453, "LAK": -0.444, "HSE06": -0.472}}, "transverse_magnetoresistance_at_100_T_nm_percent": {"r²SCAN": 0.027, "PBEsol": 0.027, "LAK": 0.027, "HSE06": 0.028}}, "structure_in_r²SCAN": {"conventional_cell": {"lengths_A": [4.5189, 4.5189, 3.4352], "angles_deg": [90.0, 90.0, 120.0]}, "primitive_vectors_A": [[4.5189, 0.0, 0.0], [-2.2594, 3.9134, 0.0], [0.0, 0.0, 3.4352]], "fractional_sites": [["Hf", 0.0, 0.0, 0.0], ["Be", 0.3333, 0.6667, 0.0], ["Be", 0.6667, 0.3333, 0.0], ["Be", 0.5, 0.0, 0.5], ["Be", 0.0, 0.5, 0.5], ["Be", 0.5, 0.5, 0.5]]}, "run_times": ["r²SCAN relaxation of the crystal, with a search for lower electronic states, in our DFT code (6 atoms): 62 s on 32 vCPUs (AMD EPYC 9755).", "r²SCAN Fermi sheets at 295 K, with their orbits in a magnetic field, in our DFT code (6 atoms): 234 s on 16 vCPUs (Intel Xeon).", "r²SCAN Fermi sheets at 0 K, with their orbits in a magnetic field, in our DFT code, 2 runs (6 atoms): 31 to 42 s each on 16 vCPUs (Intel Xeon).", "PBEsol Fermi sheets at 295 K, with their orbits in a magnetic field, in our DFT code (6 atoms): 87 s on 16 vCPUs (Intel Xeon).", "LAK Fermi sheets at 295 K, with their orbits in a magnetic field, in our DFT code (6 atoms): 147 s on 16 vCPUs (AMD EPYC 9755).", "HSE06 Fermi sheets at 295 K, with their orbits in a magnetic field, in our DFT code (6 atoms): 147 s on 16 vCPUs (Intel Xeon).", "r²SCAN with spin–orbit coupling Fermi sheets at 295 K, with their orbits in a magnetic field, in our DFT code (6 atoms): 71 s on 16 vCPUs (Intel Xeon)."]}